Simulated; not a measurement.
{"formula": "Rb2Al2O(BO3)2", "space_group": "P2_1/c", "property": "effective masses", "method": {"name": "r²SCAN without spin–orbit coupling or phonons, as the bare bands' conductivity masses, averaged over each edge's carriers at 300 K", "program": "The DFT code and BoltzTraP2 26.3.1", "known_error": "We have no test on bands as narrow as its holes', whose masses depend strongly on the functional, and whose real carriers often hop as small polarons, while in our tests the electrons' masses of 12 semiconductors were 8% off HSE06's."}, "notes": ["A carrier's mass is the harmonic mean over directions.", "The distance to the next band is the least at one k-point, among the states within 0.1 eV of the edge.", "A density-of-states mass gives the effective density of states at 300 K, and can lie under the conductivity mass where a band isn't parabolic.", "Values are capped at 50 mₑ. A heavier mass is only rough, and the interpolation's noise can make it far too light.", "Coordinates of k are in the reciprocal axes of the conventional cell.", "The remaining notes are on the crystal's structure and ground state.", "The gap in r²SCAN is typically 20 to 30% too narrow, by our tests."], "structure": {"cell": {"a": 8.862, "b": 7.586, "c": 11.869, "beta": 103.67}, "sites": [["Rb", "4e", 0.0329, 0.1407, 0.1255], ["Rb", "4e", 0.454, 0.6322, 0.8529], ["Al", "4e", 0.1858, 0.5819, 0.1347], ["Al", "4e", 0.3427, 0.1242, 0.8787], ["B", "4e", 0.1564, 0.0869, 0.4104], ["B", "4e", 0.3163, 0.615, 0.5625], ["O", "4e", 0.0066, 0.0366, 0.3615], ["O", "4e", 0.1999, 0.6912, 0.6051], ["O", "4e", 0.2323, 0.038, 0.5201], ["O", "4e", 0.2359, 0.1804, 0.3436], ["O", "4e", 0.2799, 0.0339, 0.9966], ["O", "4e", 0.3105, 0.521, 0.2636], ["O", "4e", 0.4613, 0.689, 0.5862]], "relaxed_in": "r²SCAN", "starting_structure": "a measured one from the Crystallography Open Database"}, "values": {"electron_mass_mₑ": 0.51, "electron_masses_by_direction_mₑ": {"along [101]": 0.53, "across that direction": 0.49}, "electron_density_of_states_mass_mₑ": 0.5, "effective_density_of_conduction_states_at_300_K_per_cm3": 8.9e+18, "conduction_bottom_at": "Γ", "distance_to_the_next_conduction_band_eV": 1.04, "hole_mass_mₑ": 41, "hole_masses_by_direction_mₑ": {"at 11° from the normal to the bc plane": 22, "along b": "over 50", "at 11° from c": "over 50"}, "hole_density_of_states_mass_mₑ": 18, "effective_density_of_valence_states_at_300_K_per_cm3": 1.9e+21, "valence_top_at": "zone-boundary point k = (0.5, 0, 0)", "distance_to_the_next_valence_band_eV": 0.0}, "ground_state": {"method": "r²SCAN", "program": "dft", "energy_above_hull_meV_per_atom": 0, "magnetic_order": "none"}, "notes_on_the_results": {"notes": ["Holes, whose edge lies at the zone-boundary point k = (0.5, 0, 0): 22.3 mₑ at 11° from the normal to the bc plane, 68 along b and 74 at 11° from c, with a harmonic mean of 41.1. Their density-of-states mass, with all bands and valleys, is 17.9 mₑ. At the edge's own wavevector, the next band lies 0.06 eV lower. Among the states within 0.1 eV of the edge, that vertical distance falls to zero."]}, "run_times": {"this_property": ["r²SCAN single point with band energies, 6 runs (52 atoms, 12 k-points): from 9 s (bands at 1 k-point) to 1.8 min (bands at 320 k-points) on 16 vCPUs (AMD EPYC), summing to 6.5 min.", "BoltzTraP2, band interpolation and Boltzmann transport (52 atoms, 9 bands, 304 irreducible k-points): 4 s on 4 vCPUs (AMD EPYC).", "Together these used 1.7 vCPU-hours."]}}